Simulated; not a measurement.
{"material": "amorphous Si₃N₄ on InAlAs₂", "family": "amorphous insulators on silicon, germanium and other cubic channels", "design": {"channel": "InAlAs2", "host": "Si", "guest": "Si", "share": 0.5, "nitrogen": 1}, "what": "one periodic stack of amorphous Si₃N₄ and InAlAs₂(001), with two interfaces", "formula": "Al24In24As40N116Si81", "method": "A stack is periodic, with two abrupt interfaces on InAlAs₂(001), and has no native oxide, interlayer, hydrogen or fixed charge. Both of the channel's faces end in Al and In. The insulator has just enough extra anions to take the electrons of the faces' cut bonds. The channel is an unstrained, ordered cell of eight atoms, and not a random alloy. The insulator was melted and quenched between the faces by the learned potential PET-MAD, with every mass set to 25 u, under restraints that keep the channel whole, its back bonds free of anions, the anions apart and the film unpolarised. Then r²SCAN relaxed it for up to about eight steps at one k-point, with the channel's inner planes held, and lined up the two sides by the potentials at their atoms. The insulator's edges are medians over 4 cells of the glass alone, which PET-MAD quenched and r²SCAN relaxed. They are from PBE0 with 1/ε∞ of exact exchange, in one snapshot of PET-MAD's zero-point and 300 K vibrations. The channel's edges are HSE06's at r²SCAN's lattice, with the valence edge raised as spin–orbit coupling raises r²SCAN's. The code is our DFT code, but for the channel's lattice and spin–orbit shift and the glass's ε∞, which are VASP's.", "check_against_measurements": {"summary": "This method failed its check, against internal photoemission from one group on 12 channels and photoemission from seven groups on silicon. Between channels, a change in the insulator's conduction edge over the channel's valence edge was 0.68 eV off (root mean square), where 0.5 was allowed and predicting no change gives 0.70. A change of insulator was 0.69 eV off for electrons, against 0.64, and 0.87 for holes, against 0.92. Without silica, both were about twice as far off as predicting no change. Against internal photoemission, the conduction edges of insulators other than silica lay 0.5 eV too low on silicon, on average, and 0.5 eV too high on germanium. Barriers for holes were 0.7 eV too high on average, and Al₂O₃'s and HfO₂'s on silicon 0.9 to 2.3 eV too high. Nine of the alloy channels weren't compared, SiGe among them. The channel's gap, which the barrier for electrons subtracts, is unchecked, as are the density, the permittivity and the bonds.", "properties": {}}, "caveats": ["The potential feels no long-range field, and it sets where the ions near the interface end up, and so the interface's dipole. Melting eight pairs again in r²SCAN moved their mean barriers by up to 0.7 eV, and the standard errors leave that out.", "A stack has a gap if r²SCAN gives it over 0.3 eV at its one k-point. The others are averaged in, and the mean is unsound if they are the majority.", "By our own rule, a cell is partly crystallised if its cations' strongest Bragg peak is over half a perfect crystal's. Glassy ones have 0.15 to 0.4 of it, and some lie between.", "The hybrid's gaps of these glasses can miss those of real films by about 2 eV either way. Silica's is 9.9 eV against a measured 8.9 (Afanas'ev and Stesmans, 2000)."], "this_stack": {"electron_barrier_ev": null, "hole_barrier_ev": null, "r2scan_gap_at_one_k_point_ev": 0.032}, "mean_of_all_stacks": {"electron_barrier_ev": null, "hole_barrier_ev": null, "percent_with_a_gap": 30.0}, "partly_crystallised": false, "strongest_bragg_peak_of_the_cations": 0.144, "mean_atom_of_the_channel_faces": {"bonds_to_insulator_anions": 1.938, "bonds_to_insulator_cations": 0.438, "bonds_along_the_face": 0.0, "share_with_under_four_bonds": 0.188}, "largest_force_left_ev_angstrom": 0.143, "quench_ps": 13.8, "structure_from_learned_potential": {"lattice_angstrom": [[11.771, 0.0, 0.0], [0.0, 11.771, 0.0], [0.0, 0.0, 33.165]], "sites_fractional": [["Al", 0.0475, 0.9974, 0.4404], ["In", 0.2173, 0.2469, 0.4486], ["Al", 0.0326, 0.5531, 0.4524], ["In", 0.2585, 0.7498, 0.4451], ["Al", 0.5264, 0.0198, 0.4404], ["In", 0.7491, 0.2297, 0.4474], ["Al", 0.4454, 0.4442, 0.433], ["In", 0.8006, 0.7927, 0.4459], ["As", 0.1078, 0.391, 0.4029], ["As", 0.3884, 0.1405, 0.4028], ["As", 0.1452, 0.8732, 0.3932], ["As", 0.3877, 0.6197, 0.3986], ["As", 0.6214, 0.3709, 0.4018], ["As", 0.9032, 0.1285, 0.4009], ["As", 0.6213, 0.8686, 0.3995], ["As", 0.9084, 0.6447, 0.3992], ["Al", 0.0017, 0.2592, 0.3569], ["In", 0.2694, 0.0163, 0.354], ["Al", 0.0115, 0.7581, 0.3528], ["In", 0.2456, 0.4971, 0.3551], ["Al", 0.5047, 0.2515, 0.3553], ["In", 0.756, 0.0056, 0.358], ["Al", 0.506, 0.7502, 0.3554], ["In", 0.7607, 0.5108, 0.3588], ["As", 0.1142, 0.125, 0.3106], ["As", 0.3858, 0.375, 0.3106], ["As", 0.1142, 0.625, 0.3106], ["As", 0.3858, 0.875, 0.3106], ["As", 0.6142, 0.125, 0.3106], ["As", 0.8858, 0.375, 0.3106], ["As", 0.6142, 0.625, 0.3106], ["As", 0.8858, 0.875, 0.3106], ["Al", 0.0, 0.0, 0.2662], ["In", 0.25, 0.25, 0.2662], ["Al", 0.0, 0.5, 0.2662], ["In", 0.25, 0.75, 0.2662], ["Al", 0.5, 0.0, 0.2662], ["In", 0.75, 0.25, 0.2662], ["Al", 0.5, 0.5, 0.2662], ["In", 0.75, 0.75, 0.2662], ["As", 0.1142, 0.375, 0.2218], ["As", 0.3858, 0.125, 0.2218], ["As", 0.1142, 0.875, 0.2218], ["As", 0.3858, 0.625, 0.2218], ["As", 0.6142, 0.375, 0.2218], ["As", 0.8858, 0.125, 0.2218], ["As", 0.6142, 0.875, 0.2218], ["As", 0.8858, 0.625, 0.2218], ["Al", 0.0, 0.25, 0.1775], ["In", 0.25, 0.0, 0.1775], ["Al", 0.0, 0.75, 0.1775], ["In", 0.25, 0.5, 0.1775], ["Al", 0.5, 0.25, 0.1775], ["In", 0.75, 0.0, 0.1775], ["Al", 0.5, 0.75, 0.1775], ["In", 0.75, 0.5, 0.1775], ["As", 0.1142, 0.125, 0.1331], ["As", 0.3858, 0.375, 0.1331], ["As", 0.1142, 0.625, 0.1331], ["As", 0.3858, 0.875, 0.1331], ["As", 0.6142, 0.125, 0.1331], ["As", 0.8858, 0.375, 0.1331], ["As", 0.6142, 0.625, 0.1331], ["As", 0.8858, 0.875, 0.1331], ["Al", 0.9887, 0.0103, 0.0873], ["In", 0.2421, 0.2628, 0.0881], ["Al", 0.9955, 0.5052, 0.09], ["In", 0.2462, 0.7579, 0.0877], ["Al", 0.5006, 0.9954, 0.0915], ["In", 0.7559, 0.2431, 0.0868], ["Al", 0.488, 0.5032, 0.0904], ["In", 0.7511, 0.7523, 0.0885], ["As", 0.1108, 0.3985, 0.0431], ["As", 0.3772, 0.1124, 0.0505], ["As", 0.1066, 0.8881, 0.0442], ["As", 0.3679, 0.6184, 0.0437], ["As", 0.5859, 0.3559, 0.0525], ["As", 0.8886, 0.1316, 0.0348], ["As", 0.6135, 0.881, 0.0437], ["As", 0.8781, 0.6171, 0.0437], ["Al", 0.0269, 0.2806, 0.9899], ["In", 0.2019, 0.0635, 0.006], ["Al", 0.0057, 0.7406, 0.0034], ["In", 0.2198, 0.5281, 0.9883], ["Al", 0.4956, 0.2184, 0.0048], ["In", 0.7316, 0.0077, 0.9927], ["Al", 0.5298, 0.7104, 0.0147], ["In", 0.7117, 0.4877, 0.013], ["Si", 0.4379, 0.8557, 0.6083], ["Si", 0.2534, 0.6702, 0.6103], ["N", 0.2899, 0.4173, 0.9429], ["Si", 0.9902, 0.7419, 0.855], ["Si", 0.3747, 0.2702, 0.6521], ["Si", 0.4503, 0.0868, 0.7089], ["Si", 0.5559, 0.379, 0.8774], ["N", 0.936, 0.4456, 0.6392], ["N", 0.6751, 0.3276, 0.7556], ["Si", 0.1614, 0.4489, 0.7304], ["Si", 0.7838, 0.4227, 0.8399], ["N", 0.6775, 0.3378, 0.5823], ["N", 0.0335, 0.2708, 0.4906], ["N", 0.7621, 0.5876, 0.6798], ["Si", 0.6973, 0.0892, 0.6742], ["Si", 0.83, 0.4305, 0.9352], ["N", 0.6059, 0.1483, 0.9685], ["N", 0.2509, 0.3559, 0.757], ["N", 0.095, 0.8111, 0.8893], ["Si", 0.0677, 0.1394, 0.5092], ["Si", 0.6, 0.9001, 0.8343], ["N", 0.8597, 0.952, 0.7565], ["Si", 0.0756, 0.6764, 0.5372], ["N", 0.4269, 0.9017, 0.5602], ["Si", 0.6714, 0.8258, 0.5821], ["Si", 0.5003, 0.1676, 0.9296], ["N", 0.6475, 0.6157, 0.7548], ["N", 0.5335, 0.1959, 0.8131], ["Si", 0.6638, 0.6472, 0.8056], ["Si", 0.9165, 0.1969, 0.6998], ["N", 0.7671, 0.9419, 0.5893], ["N", 0.5051, 0.9521, 0.4935], ["N", 0.4507, 0.2011, 0.7427], ["N", 0.2449, 0.5642, 0.7133], ["N", 0.366, 0.7308, 0.4985], ["Si", 0.4531, 0.5984, 0.6325], ["N", 0.9967, 0.8296, 0.6999], ["Si", 0.2248, 0.9761, 0.7268], ["Si", 0.2668, 0.7003, 0.7307], ["Si", 0.7675, 0.6413, 0.8847], ["N", 0.8282, 0.3779, 0.8868], ["N", 0.6615, 0.1419, 0.6275], ["Si", 0.7279, 0.331, 0.7111], ["N", 0.1384, 0.7058, 0.7602], ["N", 0.7709, 0.9013, 0.5035], ["Si", 0.0054, 0.7121, 0.7341], ["Si", 0.9084, 0.2675, 0.9077], ["Si", 0.6666, 0.9981, 0.4996], ["N", 0.4117, 0.3916, 0.8695], ["Si", 0.3235, 0.0955, 0.8714], ["Si", 0.7791, 0.5087, 0.4952], ["N", 0.9112, 0.383, 0.5566], ["N", 0.4753, 0.3069, 0.617], ["N", 0.4113, 0.1344, 0.6631], ["N", 0.5855, 0.7666, 0.5416], ["N", 0.094, 0.1685, 0.5621], ["Si", 0.7748, 0.0295, 0.8989], ["N", 0.4597, 0.1001, 0.8876], ["Si", 0.148, 0.2694, 0.8655], ["Si", 0.2764, 0.4765, 0.6735], ["Si", 0.4822, 0.0267, 0.5436], ["N", 0.8732, 0.7395, 0.8881], ["N", 0.3735, 0.5985, 0.8891], ["N", 0.9904, 0.5998, 0.5726], ["N", 0.8618, 0.7181, 0.753], ["Si", 0.1696, 0.0874, 0.8053], ["N", 0.763, 0.714, 0.5732], ["N", 0.9582, 0.0543, 0.7013], ["Si", 0.8688, 0.9207, 0.6245], ["N", 0.1694, 0.0051, 0.6762], ["N", 0.5214, 0.5937, 0.6794], ["Si", 0.0507, 0.0759, 0.661], ["N", 0.4646, 0.4228, 0.774], ["N", 0.3079, 0.1134, 0.8182], ["N", 0.6238, 0.0606, 0.5454], ["N", 0.3581, 0.0178, 0.7409], ["Si", 0.0802, 0.7633, 0.9359], ["N", 0.2593, 0.215, 0.6216], ["Si", 0.8737, 0.8602, 0.9205], ["N", 0.0141, 0.2207, 0.6615], ["Si", 0.3103, 0.4894, 0.8521], ["Si", 0.9614, 0.2268, 0.8255], ["N", 0.6516, 0.0894, 0.461], ["N", 0.5851, 0.0159, 0.6961], ["N", 0.3727, 0.3709, 0.6888], ["N", 0.7843, 0.332, 0.5013], ["N", 0.6, 0.2473, 0.8989], ["N", 0.9575, 0.2174, 0.7484], ["N", 0.6236, 0.6666, 0.8967], ["N", 0.2599, 0.8332, 0.7079], ["Si", 0.6197, 0.2866, 0.626], ["Si", 0.9362, 0.3618, 0.5051], ["N", 0.2603, 0.805, 0.8261], ["N", 0.9662, 0.825, 0.9583], ["N", 0.9462, 0.8471, 0.8205], ["N", 0.7702, 0.5753, 0.8367], ["N", 0.2087, 0.668, 0.5613], ["N", 0.2945, 0.5698, 0.8091], ["Si", 0.9661, 0.0689, 0.7607], ["N", 0.7803, 0.9447, 0.6701], ["Si", 0.3439, 0.0885, 0.6194], ["Si", 0.2308, 0.8784, 0.6596], ["N", 0.6703, 0.0224, 0.8603], ["N", 0.5812, 0.8551, 0.6252], ["N", 0.1404, 0.6299, 0.49], ["Si", 0.4029, 0.4726, 0.9154], ["N", 0.6053, 0.6157, 0.9844], ["N", 0.4833, 0.3893, 0.5416], ["N", 0.1899, 0.4009, 0.8469], ["Si", 0.9836, 0.4618, 0.5898], ["N", 0.9219, 0.7841, 0.6246], ["N", 0.3482, 0.3812, 0.4683], ["N", 0.9726, 0.0314, 0.5271], ["N", 0.2874, 0.3219, 0.5498], ["N", 0.9268, 0.0917, 0.8121], ["N", 0.3919, 0.7219, 0.6146], ["Si", 0.9324, 0.3599, 0.7604], ["N", 0.7732, 0.1951, 0.6953], ["N", 0.1218, 0.032, 0.7605], ["Si", 0.2693, 0.2667, 0.9442], ["Si", 0.5365, 0.6725, 0.7233], ["Si", 0.4306, 0.1024, 0.7871], ["N", 0.1481, 0.0852, 0.471], ["N", 0.1618, 0.2121, 0.9746], ["N", 0.1129, 0.2287, 0.8131], ["N", 0.7469, 0.6496, 0.4824], ["N", 0.9949, 0.6209, 0.6913], ["Si", 0.1618, 0.3637, 0.7968], ["Si", 0.0542, 0.3558, 0.6484], ["Si", 0.6381, 0.5212, 0.6587], ["N", 0.3351, 0.9408, 0.6295], ["N", 0.4985, 0.8151, 0.8602], ["Si", 0.7446, 0.6765, 0.7226], ["Si", 0.892, 0.9281, 0.7081], ["Si", 0.9679, 0.0985, 0.573], ["N", 0.7343, 0.3608, 0.9653], ["N", 0.07, 0.6412, 0.8364], ["Si", 0.9682, 0.9802, 0.8421], ["N", 0.1118, 0.0025, 0.843], ["N", 0.1231, 0.6732, 0.971], ["Si", 0.4283, 0.566, 0.7868], ["N", 0.4001, 0.2199, 0.9597], ["N", 0.8825, 0.3455, 0.8098], ["N", 0.411, 0.1258, 0.5713], ["N", 0.5485, 0.4612, 0.9224], ["Si", 0.5741, 0.1358, 0.8573], ["Si", 0.28, 0.622, 0.5181], ["N", 0.9747, 0.0217, 0.6191], ["N", 0.1606, 0.7566, 0.6389], ["Si", 0.498, 0.6719, 0.8691], ["N", 0.6589, 0.3762, 0.6667], ["Si", 0.6316, 0.8862, 0.6748], ["N", 0.5282, 0.6135, 0.8221], ["N", 0.9048, 0.9738, 0.8876], ["N", 0.8666, 0.4037, 0.7162], ["N", 0.7515, 0.9278, 0.9363], ["N", 0.0086, 0.2327, 0.8751], ["Si", 0.389, 0.3353, 0.7407], ["Si", 0.1876, 0.8892, 0.861], ["Si", 0.8927, 0.5157, 0.6811], ["N", 0.0583, 0.4346, 0.7667], ["Si", 0.5795, 0.3299, 0.7913], ["N", 0.6411, 0.3862, 0.8355], ["Si", 0.1838, 0.6793, 0.8102], ["N", 0.5715, 0.5355, 0.61], ["Si", 0.8347, 0.8332, 0.7877], ["Si", 0.6905, 0.6706, 0.5294], ["N", 0.1479, 0.4061, 0.6815], ["Si", 0.5966, 0.452, 0.5663], ["N", 0.8063, 0.1639, 0.9201], ["Si", 0.0219, 0.7403, 0.6593], ["N", 0.6808, 0.5249, 0.5343], ["N", 0.8324, 0.1655, 0.571], ["Si", 0.4646, 0.8214, 0.519], ["N", 0.6379, 0.7778, 0.7082], ["Si", 0.352, 0.422, 0.5174], ["Si", 0.4179, 0.2799, 0.5698], ["N", 0.9609, 0.8843, 0.4607], ["Si", 0.181, 0.2734, 0.5808], ["N", 0.3128, 0.5411, 0.6301], ["N", 0.1053, 0.383, 0.6009], ["Si", 0.9051, 0.7188, 0.5778], ["N", 0.4114, 0.6766, 0.7498], ["N", 0.6991, 0.803, 0.8106], ["N", 0.9756, 0.7875, 0.5385], ["N", 0.954, 0.3504, 0.9479], ["Si", 0.3852, 0.8826, 0.8396], ["Si", 0.7177, 0.0812, 0.5837], ["N", 0.245, 0.203, 0.8955], ["N", 0.3059, 0.952, 0.8788], ["Si", 0.794, 0.3, 0.5554], ["Si", 0.6967, 0.2413, 0.9419], ["Si", 0.631, 0.576, 0.937], ["Si", 0.9197, 0.9051, 0.5087], ["N", 0.7795, 0.5634, 0.9301], ["N", 0.4822, 0.97, 0.811], ["N", 0.9213, 0.4933, 0.484]]}, "structure_after_r2scan": {"lattice_angstrom": [[11.771, 0.0, 0.0], [0.0, 11.771, 0.0], [0.0, 0.0, 33.165]], "sites_fractional": [["Al", 0.0436, 0.9946, 0.4404], ["In", 0.2042, 0.2485, 0.4516], ["Al", 0.032, 0.5505, 0.453], ["In", 0.2543, 0.7461, 0.4452], ["Al", 0.5216, 0.0157, 0.4402], ["In", 0.7424, 0.2262, 0.4467], ["Al", 0.4378, 0.439, 0.4326], ["In", 0.7964, 0.7877, 0.4461], ["As", 0.1048, 0.3936, 0.4016], ["As", 0.3837, 0.1399, 0.4035], ["As", 0.1435, 0.8711, 0.3937], ["As", 0.3874, 0.6186, 0.3995], ["As", 0.6169, 0.3694, 0.4023], ["As", 0.901, 0.1282, 0.4017], ["As", 0.6206, 0.8657, 0.3989], ["As", 0.9074, 0.6379, 0.3983], ["Al", 0.0004, 0.2568, 0.3564], ["In", 0.2676, 0.0149, 0.3541], ["Al", 0.0103, 0.7574, 0.3528], ["In", 0.247, 0.4988, 0.3545], ["Al", 0.5019, 0.249, 0.3555], ["In", 0.7561, 0.0049, 0.3578], ["Al", 0.5029, 0.7475, 0.3549], ["In", 0.7559, 0.5063, 0.3585], ["As", 0.1142, 0.125, 0.3106], ["As", 0.3858, 0.375, 0.3106], ["As", 0.1142, 0.625, 0.3106], ["As", 0.3858, 0.875, 0.3106], ["As", 0.6142, 0.125, 0.3106], ["As", 0.8858, 0.375, 0.3106], ["As", 0.6142, 0.625, 0.3106], ["As", 0.8858, 0.875, 0.3106], ["Al", 0.0, 0.0, 0.2662], ["In", 0.25, 0.25, 0.2662], ["Al", 0.0, 0.5, 0.2662], ["In", 0.25, 0.75, 0.2662], ["Al", 0.5, 0.0, 0.2662], ["In", 0.75, 0.25, 0.2662], ["Al", 0.5, 0.5, 0.2662], ["In", 0.75, 0.75, 0.2662], ["As", 0.1142, 0.375, 0.2218], ["As", 0.3858, 0.125, 0.2218], ["As", 0.1142, 0.875, 0.2218], ["As", 0.3858, 0.625, 0.2218], ["As", 0.6142, 0.375, 0.2218], ["As", 0.8858, 0.125, 0.2218], ["As", 0.6142, 0.875, 0.2218], ["As", 0.8858, 0.625, 0.2218], ["Al", 0.0, 0.25, 0.1775], ["In", 0.25, 0.0, 0.1775], ["Al", 0.0, 0.75, 0.1775], ["In", 0.25, 0.5, 0.1775], ["Al", 0.5, 0.25, 0.1775], ["In", 0.75, 0.0, 0.1775], ["Al", 0.5, 0.75, 0.1775], ["In", 0.75, 0.5, 0.1775], ["As", 0.1142, 0.125, 0.1331], ["As", 0.3858, 0.375, 0.1331], ["As", 0.1142, 0.625, 0.1331], ["As", 0.3858, 0.875, 0.1331], ["As", 0.6142, 0.125, 0.1331], ["As", 0.8858, 0.375, 0.1331], ["As", 0.6142, 0.625, 0.1331], ["As", 0.8858, 0.875, 0.1331], ["Al", 0.9884, 0.0097, 0.0869], ["In", 0.2412, 0.2631, 0.0883], ["Al", 0.9944, 0.5057, 0.0893], ["In", 0.2454, 0.758, 0.0881], ["Al", 0.4994, 0.996, 0.0911], ["In", 0.7553, 0.244, 0.0868], ["Al", 0.4868, 0.5039, 0.0899], ["In", 0.7509, 0.7516, 0.0882], ["As", 0.1083, 0.3953, 0.0426], ["As", 0.3724, 0.1112, 0.0504], ["As", 0.1041, 0.8842, 0.044], ["As", 0.3644, 0.618, 0.0429], ["As", 0.5803, 0.351, 0.0528], ["As", 0.8857, 0.1308, 0.0339], ["As", 0.611, 0.8794, 0.0432], ["As", 0.8729, 0.6137, 0.0425], ["Al", 0.0207, 0.2775, 0.9894], ["In", 0.1974, 0.0608, 0.0057], ["Al", 0.0003, 0.7392, 0.003], ["In", 0.2144, 0.5255, 0.9879], ["Al", 0.4886, 0.2168, 0.004], ["In", 0.7265, 0.0072, 0.992], ["Al", 0.5267, 0.7094, 0.0139], ["In", 0.7046, 0.4836, 0.0126], ["Si", 0.4319, 0.8494, 0.6076], ["Si", 0.2478, 0.6646, 0.6102], ["N", 0.2813, 0.4147, 0.9419], ["Si", 0.9825, 0.7373, 0.8543], ["Si", 0.3706, 0.2641, 0.6516], ["Si", 0.4456, 0.0795, 0.7083], ["Si", 0.5475, 0.3751, 0.8766], ["N", 0.9301, 0.4397, 0.6384], ["N", 0.6632, 0.3183, 0.7539], ["Si", 0.1526, 0.4445, 0.7297], ["Si", 0.7759, 0.4182, 0.8395], ["N", 0.6725, 0.3309, 0.5807], ["N", 0.0377, 0.2663, 0.4915], ["N", 0.7552, 0.5809, 0.6789], ["Si", 0.6912, 0.0824, 0.6732], ["Si", 0.8228, 0.4265, 0.9345], ["N", 0.5977, 0.1467, 0.9681], ["N", 0.2424, 0.351, 0.7565], ["N", 0.087, 0.8068, 0.8885], ["Si", 0.0662, 0.1314, 0.5102], ["Si", 0.592, 0.8959, 0.8338], ["N", 0.8517, 0.9459, 0.7558], ["Si", 0.072, 0.6714, 0.5372], ["N", 0.4239, 0.8949, 0.5595], ["Si", 0.6655, 0.8175, 0.5816], ["Si", 0.492, 0.1663, 0.929], ["N", 0.6403, 0.6103, 0.7542], ["N", 0.5252, 0.1917, 0.813], ["Si", 0.656, 0.6429, 0.805], ["Si", 0.9094, 0.1913, 0.699], ["N", 0.7613, 0.934, 0.5881], ["N", 0.5014, 0.9463, 0.4928], ["N", 0.4412, 0.1942, 0.7428], ["N", 0.2368, 0.559, 0.7125], ["N", 0.3619, 0.7247, 0.4984], ["Si", 0.447, 0.591, 0.6318], ["N", 0.9891, 0.8236, 0.6994], ["Si", 0.2159, 0.9709, 0.726], ["Si", 0.2599, 0.6942, 0.7305], ["Si", 0.7597, 0.637, 0.884], ["N", 0.8209, 0.3737, 0.8861], ["N", 0.6552, 0.135, 0.6266], ["Si", 0.7205, 0.3242, 0.7099], ["N", 0.1305, 0.7004, 0.7595], ["N", 0.7689, 0.8995, 0.5021], ["Si", 0.9978, 0.7063, 0.7337], ["Si", 0.9002, 0.2631, 0.9071], ["Si", 0.6617, 0.9945, 0.4989], ["N", 0.4036, 0.3881, 0.8682], ["Si", 0.3147, 0.0915, 0.8712], ["Si", 0.7781, 0.5012, 0.4946], ["N", 0.9072, 0.3767, 0.5558], ["N", 0.4703, 0.3004, 0.6161], ["N", 0.4053, 0.128, 0.6629], ["N", 0.5834, 0.7611, 0.5401], ["N", 0.0892, 0.1615, 0.5626], ["Si", 0.7665, 0.0254, 0.8983], ["N", 0.4506, 0.0971, 0.8877], ["Si", 0.1389, 0.2652, 0.865], ["Si", 0.2696, 0.4703, 0.6731], ["Si", 0.4773, 0.0202, 0.5429], ["N", 0.8662, 0.7346, 0.8876], ["N", 0.365, 0.5941, 0.8882], ["N", 0.9864, 0.5933, 0.5718], ["N", 0.8543, 0.7121, 0.7523], ["Si", 0.1618, 0.0827, 0.8049], ["N", 0.7581, 0.7059, 0.5723], ["N", 0.9512, 0.0483, 0.701], ["Si", 0.8621, 0.913, 0.6238], ["N", 0.1622, 0.9982, 0.6755], ["N", 0.5151, 0.5861, 0.6783], ["Si", 0.0432, 0.069, 0.6605], ["N", 0.4567, 0.4178, 0.7733], ["N", 0.2997, 0.1103, 0.818], ["N", 0.6191, 0.0554, 0.5446], ["N", 0.35, 0.0138, 0.7399], ["Si", 0.0712, 0.7574, 0.9349], ["N", 0.2559, 0.2092, 0.6209], ["Si", 0.8657, 0.856, 0.9199], ["N", 0.0073, 0.214, 0.6606], ["Si", 0.3009, 0.4854, 0.8512], ["Si", 0.9527, 0.2208, 0.8249], ["N", 0.6471, 0.0847, 0.4601], ["N", 0.5789, 0.0092, 0.6956], ["N", 0.3656, 0.364, 0.6883], ["N", 0.7837, 0.3252, 0.5003], ["N", 0.5921, 0.2434, 0.8982], ["N", 0.95, 0.2121, 0.7474], ["N", 0.6156, 0.6619, 0.8957], ["N", 0.2535, 0.8281, 0.7076], ["Si", 0.6146, 0.2803, 0.6246], ["Si", 0.9352, 0.355, 0.5044], ["N", 0.2524, 0.8009, 0.8253], ["N", 0.9585, 0.8207, 0.9576], ["N", 0.9387, 0.8416, 0.8196], ["N", 0.762, 0.5708, 0.8359], ["N", 0.2042, 0.6631, 0.5611], ["N", 0.2865, 0.5657, 0.8083], ["Si", 0.9591, 0.0636, 0.7595], ["N", 0.7734, 0.9389, 0.6692], ["Si", 0.3395, 0.082, 0.6189], ["Si", 0.2246, 0.8721, 0.659], ["N", 0.6609, 0.0177, 0.8598], ["N", 0.5754, 0.8492, 0.6243], ["N", 0.1377, 0.6249, 0.49], ["Si", 0.3949, 0.4687, 0.9145], ["N", 0.5992, 0.6118, 0.9838], ["N", 0.4762, 0.3828, 0.5408], ["N", 0.1814, 0.3964, 0.8462], ["Si", 0.9791, 0.4552, 0.5894], ["N", 0.9153, 0.7766, 0.624], ["N", 0.3394, 0.3781, 0.4678], ["N", 0.9705, 0.0243, 0.5273], ["N", 0.2809, 0.3145, 0.5488], ["N", 0.9183, 0.0862, 0.8109], ["N", 0.3864, 0.7156, 0.6143], ["Si", 0.9241, 0.3536, 0.7598], ["N", 0.7663, 0.188, 0.6945], ["N", 0.1149, 0.0276, 0.7598], ["Si", 0.2613, 0.2641, 0.9438], ["Si", 0.5297, 0.6653, 0.7225], ["Si", 0.4232, 0.0982, 0.7879], ["N", 0.1451, 0.0786, 0.4712], ["N", 0.155, 0.2094, 0.9742], ["N", 0.1041, 0.2239, 0.8125], ["N", 0.7504, 0.6442, 0.4826], ["N", 0.987, 0.6145, 0.691], ["Si", 0.1528, 0.3592, 0.7961], ["Si", 0.0482, 0.3491, 0.6478], ["Si", 0.6319, 0.5148, 0.6577], ["N", 0.3284, 0.9348, 0.6284], ["N", 0.4905, 0.8104, 0.859], ["Si", 0.7377, 0.6702, 0.7217], ["Si", 0.8841, 0.9218, 0.7075], ["Si", 0.9626, 0.0917, 0.5732], ["N", 0.7261, 0.3581, 0.9647], ["N", 0.0629, 0.6357, 0.8362], ["Si", 0.9599, 0.9752, 0.8411], ["N", 0.1037, 0.9981, 0.8423], ["N", 0.1166, 0.6701, 0.9705], ["Si", 0.4208, 0.5607, 0.7862], ["N", 0.3924, 0.2186, 0.9594], ["N", 0.8731, 0.3397, 0.809], ["N", 0.4053, 0.1191, 0.5704], ["N", 0.5403, 0.4573, 0.9214], ["Si", 0.5653, 0.1314, 0.8573], ["Si", 0.277, 0.616, 0.5184], ["N", 0.9678, 0.0141, 0.6189], ["N", 0.1543, 0.7506, 0.6386], ["Si", 0.4896, 0.667, 0.8682], ["N", 0.6531, 0.3695, 0.6653], ["Si", 0.6252, 0.8796, 0.6741], ["N", 0.5201, 0.6093, 0.8212], ["N", 0.8955, 0.9687, 0.8864], ["N", 0.8575, 0.3972, 0.7154], ["N", 0.7443, 0.925, 0.9361], ["N", 0.9998, 0.2272, 0.8745], ["Si", 0.3801, 0.3308, 0.7403], ["Si", 0.1795, 0.8849, 0.8602], ["Si", 0.8854, 0.5093, 0.6804], ["N", 0.0494, 0.4292, 0.7658], ["Si", 0.571, 0.325, 0.791], ["N", 0.6334, 0.3815, 0.8347], ["Si", 0.1762, 0.6747, 0.8097], ["N", 0.5657, 0.5286, 0.6088], ["Si", 0.8267, 0.8281, 0.7869], ["Si", 0.6867, 0.6627, 0.5286], ["N", 0.1406, 0.4004, 0.681], ["Si", 0.5908, 0.445, 0.5649], ["N", 0.7975, 0.16, 0.9194], ["Si", 0.015, 0.734, 0.6589], ["N", 0.6721, 0.5172, 0.5316], ["N", 0.8278, 0.1585, 0.5706], ["Si", 0.4611, 0.8152, 0.5184], ["N", 0.6304, 0.7704, 0.7068], ["Si", 0.3456, 0.4164, 0.5174], ["Si", 0.4118, 0.2723, 0.5691], ["N", 0.9574, 0.879, 0.4603], ["Si", 0.1762, 0.2673, 0.5807], ["N", 0.3062, 0.5347, 0.6296], ["N", 0.1005, 0.3771, 0.6005], ["Si", 0.9, 0.7118, 0.5772], ["N", 0.4042, 0.6708, 0.7488], ["N", 0.6908, 0.7985, 0.8096], ["N", 0.9709, 0.7811, 0.5379], ["N", 0.946, 0.3464, 0.9473], ["Si", 0.377, 0.8779, 0.839], ["Si", 0.7126, 0.0743, 0.5831], ["N", 0.2363, 0.1996, 0.895], ["N", 0.298, 0.9475, 0.8779], ["Si", 0.7903, 0.2929, 0.5544], ["Si", 0.6889, 0.2384, 0.9414], ["Si", 0.6234, 0.572, 0.9363], ["Si", 0.9175, 0.8991, 0.5089], ["N", 0.7716, 0.5589, 0.9289], ["N", 0.4736, 0.9659, 0.8105], ["N", 0.92, 0.4845, 0.482]]}, "definitions": "The barrier for holes is the channel's valence edge less the insulator's, and that for electrons is the insulator's conduction edge less the channel's. By our own rule, the glass's valence edge passes over one filled level for every 20 anions, which in oxides usually puts it 0.2 to 0.7 eV under the highest, and with nitrogen can put it further. Its conduction edge passes over up to as many empty levels that are spread over fewer than ten atoms.", "notes_on_the_results": {"why_null": "Most of this design's stacks have no gap, so charge can cross their interfaces and pin the line-up. The mean barriers are left null, as are those of each stack with no gap."}, "run_times": ["r²SCAN and HSE06 on the channel's crystal in our DFT code (8 atoms): 322 s on 16 vCPUs (Intel Xeon).", "melt, quench and vibrations of the glass with PET-MAD, 6 runs (133 atoms): 1,193 to 2,616 s each on 4 vCPUs (AMD EPYC, Intel Xeon).", "r²SCAN relaxation of the glass in our DFT code, 4 runs (133 atoms): 79 to 290 s each on 16 vCPUs (AMD EPYC, Intel Xeon).", "levels of the glass in our DFT code, once with HSE06 and twice with dielectric-dependent PBE0, 4 runs (133 atoms): 159 to 554 s each on 16 vCPUs (AMD EPYC).", "r²SCAN relaxation of the glass in our DFT code, with no result, 2 runs: 426 to 489 s each on 16 vCPUs (AMD EPYC, Intel Xeon).", "melt and quench of the insulator on the channel with PET-MAD, 10 runs (285 atoms): 745 to 1,672 s each on 16 vCPUs (AMD EPYC, Intel Xeon).", "r²SCAN relaxation of the stack in our DFT code, 10 runs (285 atoms): 226 to 497 s each on 16 vCPUs (AMD EPYC, Intel Xeon)."]}